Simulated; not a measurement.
{"reaction": "Mo(CO)5(PMe3) → Mo(CO)5 + PMe3", "what": "Loss of PMe3 from pentacarbonyl(trimethylphosphine)molybdenum as a neutral molecule, in the gas", "ligands": {"CO": "carbonyl", "PMe3": "trimethylphosphine"}, "about": "Each species is calculated as one uncharged molecule in vacuum, in its lowest form found, whatever its form in a real solid, liquid or vapour. Molecules are chosen to fill series, and some have never been made.", "series": ["Loss of PMe3 from M(CO)5(PMe3) as a neutral molecule, in the gas", "Loss of L from Mo(CO)5L as a neutral molecule, in the gas"], "method": {"program": "The DFT code, in Gaussian basis sets, with all electrons and scalar relativity (X2C).", "structures": "Shapes, conformers and spins were searched with the learned potential OrbMol-v2. The lowest few of each spin were then relaxed in PBE0-D3(BJ), which also gave the harmonic vibrations. That used x2c-TZVPPall on C and H, and the energies' basis on other atoms.", "energies": "Single points on those structures, each with a search for lower electronic states, in x2c-TZVPPall (quadruple zeta from K on) with added diffuse functions, and with no counterpoise correction. Open shells are unrestricted, and so is a singlet where that lowers it. Each species has the spin that is lowest in ωB97M-V, which is the main method. ωB97M(2) is a double hybrid. Its second-order term can fail badly for a partly filled d shell, above all in the first row.", "CCSD(T)": "On restricted Hartree–Fock orbitals, in x2c-TZVPPall, plus MP2's change on going to x2c-QZVPPall with added diffuse functions. Hf to Hg instead have cc-pwCVTZ-PP and cc-pwCVQZ-PP, with core potentials. The valence is correlated, with any shells just under it, and the rest is frozen. It isn't extrapolated to a complete basis.", "thermal_terms": "An ideal gas at 1 bar, of rigid rotors with PBE0-D3(BJ)'s unscaled harmonic vibrations. The entropy of modes under about 100 cm⁻¹ is damped by Grimme's formula. Only one conformer counts, so entropies and free energies of floppy molecules are rough. All the methods share these terms, and the spin–orbit shift.", "charges_and_bond_orders": "Intrinsic charges and spin populations come from the DFT code's own form of intrinsic atomic orbitals, and bond orders are Wiberg–Mayer indices in similar orbitals.", "spin_orbit_coupling": "Its shift is that of self-consistent two-component PBE0, in a triple-zeta basis with spin–orbit core potentials on heavy atoms. A light degenerate radical has its first-order lowering instead, and a free F, Cl or Br atom has its hydride's shift plus that lowering (an atom's from the DFT code's built-in PBE atom)."}, "check_against_measurements": "On 25 measured binding enthalpies of neutral ligands (mostly CO on transition metals, and amines and ethers on group 13), ωB97M-V is off by a mean of 13 kJ/mol (12%), and misses the marks that were set beforehand. Its changes between like molecules are 52% off, and 23 of the 27 clear ones have the right sign. The other methods' mean errors are PBE0-D3(BJ) 14% (a miss), r²SCAN-D4 17% (a miss), ωB97M(2) 27% (a miss), CCSD(T) 9.9% on 18. CCSD(T)'s leaves out 2 cases with a free Cu atom or opposed spins, withheld by a rule made after this check showed that such values can be far off.", "check_of_the_search": "Of 139 random reactions that were searched again, with 2.5 times the effort and other random starts, 0 of 263 species and 2 of 32 saddles came out over 4 kJ/mol lower. The largest fall in a barrier was 41 kJ/mol (13%). The reaction enthalpies moved by a mean of 0.1 kJ/mol (0.04%). That leaves out 1 whose repeat hadn't ended.", "products_less_reactants": {"enthalpy_at_298_K_kJ_per_mol": {"ωB97M-V": 188.3, "PBE0-D3(BJ)": 200.7, "r²SCAN-D4": 191.2, "ωB97M(2)": 203.0, "CCSD(T)": 197.9}, "agreement": "The 5 values agree on its sign. They span 15 kJ/mol, or 8% of ωB97M-V's.", "its_parts_kJ_per_mol": {"ωB97M-V electronic energy": 195.6, "spin–orbit shift": -0.1, "PBE0-D3(BJ) zero-point energy": -6.3, "heating to 298 K": -0.9}, "PBE0-D3(BJ)_entropy_at_298_K_J_per_mol_K": 153, "ωB97M-V_Gibbs_energy_at_1_bar_kJ_per_mol": {"298 K": 143, "500 K": 109, "700 K": 76}, "D3(BJ)_dispersion's_part_of_PBE0's_value_kJ_per_mol": 32.0}, "the_broken_bond_in_PBE0-D3(BJ)": {"ligand": "PMe3", "distances_Å": {"Mo–P": 2.499}, "bond_order": 0.47, "relaxed_force_constant_N_per_m": 134, "ligand's_intrinsic_charge_e": 0.31, "ligand's_Bader_charge_e": 0.17, "electronic_energy_to_part_the_unrelaxed_fragments_kJ_per_mol": 220, "their_relaxation_afterwards_kJ_per_mol": {"the rest": -9, "the ligand": -4}}, "ceilings_on_the_rate": {"method": "A rough ceiling, as no path was searched: the equilibrium constant, times the rate at which the two products would rejoin if every collision of hard spheres 5 Å across did so, and at most kT/h. A barrier to rejoining, a change of spin or the need to line up makes the real rate lower, perhaps by powers of ten. It's the forward rate alone, in the high-pressure limit, so a small molecule at a reactor's pressure can be far slower, and a surface far faster. The rates aren't checked against measurements, and an error of 10 kJ/mol changes one 8-fold at 300 °C. The methods share their entropies, whose error can be tenfold too, and isn't in the spread.", "200 °C": {"log10_of_the_rate_per_s": {"ωB97M-V": -2.9, "PBE0-D3(BJ)": -4.2, "r²SCAN-D4": -3.2, "ωB97M(2)": -4.5, "CCSD(T)": -3.9}, "spread_across_methods_in_powers_of_ten": 1.6, "in_ωB97M-V": {"set_by": "the products' parting", "ΔH_kJ_per_mol": 186, "log10_of_the_prefactor_of_exp(−ΔH/RT)_per_s": 17.7}}, "300 °C": {"log10_of_the_rate_per_s": {"ωB97M-V": 0.8, "PBE0-D3(BJ)": -0.3, "r²SCAN-D4": 0.5, "ωB97M(2)": -0.5, "CCSD(T)": -0.1}, "spread_across_methods_in_powers_of_ten": 1.3, "in_ωB97M-V": {"set_by": "the products' parting", "ΔH_kJ_per_mol": 184, "log10_of_the_prefactor_of_exp(−ΔH/RT)_per_s": 17.6}}, "400 °C": {"log10_of_the_rate_per_s": {"ωB97M-V": 3.4, "PBE0-D3(BJ)": 2.4, "r²SCAN-D4": 3.1, "ωB97M(2)": 2.2, "CCSD(T)": 2.6}, "spread_across_methods_in_powers_of_ten": 1.1, "in_ωB97M-V": {"set_by": "the products' parting", "ΔH_kJ_per_mol": 183, "log10_of_the_prefactor_of_exp(−ΔH/RT)_per_s": 17.6}}}, "species": [{"species": "Mo(CO)5(PMe3)", "name": "pentacarbonyl(trimethylphosphine)molybdenum", "formula": "C8H9MoO5P", "spin": "singlet", "spins_tried": ["singlet", "triplet", "quintet"], "starts_relaxed": {"by the learned potential": 36, "by DFT, until clearly higher": 4}, "in_PBE0-D3(BJ)": {"bonds_to_the_centre": [{"ligand": "CO", "count": 4, "distances_Å": {"Mo–C": 2.036}, "bond_order": 0.83, "relaxed_force_constant_N_per_m": 217, "ligand's_intrinsic_charge_e": -0.1}, {"ligand": "CO", "count": 1, "distances_Å": {"Mo–C": 2.009}, "bond_order": 0.92, "relaxed_force_constant_N_per_m": 246, "ligand's_intrinsic_charge_e": -0.08}, {"ligand": "PMe3", "count": 1, "distances_Å": {"Mo–P": 2.499}, "bond_order": 0.47, "relaxed_force_constant_N_per_m": 134, "ligand's_intrinsic_charge_e": 0.31}], "angles_degrees": {"C–Mo–C": [90, 91, 178], "C–Mo–P": [88, 89, 90, 91, 179]}, "centre's_charge_e": {"intrinsic": 0.14, "Bader": 1.24}, "dipole_moment_D": 5.63, "highest_filled_level_eV": -6.41, "orbital_gap_eV": 5.07, "zero_point_energy_kJ_per_mol": 410.7, "entropy_at_298_K_J_per_mol_K": 604, "strongest_harmonic_infrared_bands_[cm⁻¹,km/mol]": [[613, 177], [969, 170], [2051, 4138], [2065, 1029], [2168, 192]], "atoms_Å": "Mo 0.000 0.000 0.000; C -0.051 1.181 1.658; O -0.091 1.841 2.588; C -0.001 -1.193 -1.651; O -0.014 -1.863 -2.575; C 2.000 -0.144 0.130; O 3.137 -0.221 0.203; C 0.159 1.648 -1.184; O 0.230 2.573 -1.849; C -0.221 -1.649 1.176; O -0.355 -2.573 1.832; C -3.489 -0.877 0.857; P -2.482 0.234 -0.177; C -3.192 -0.028 -1.834; C -3.142 1.874 0.264; H -3.267 -1.913 0.598; H -4.555 -0.691 0.718; H -3.231 -0.728 1.906; H -2.734 0.669 -2.536; H -2.970 -1.042 -2.169; H -4.273 0.122 -1.830; H -2.883 2.104 1.298; H -4.227 1.908 0.149; H -2.687 2.630 -0.376"}}, {"species": "Mo(CO)5", "name": "pentacarbonylmolybdenum", "formula": "C5MoO5", "spin": "singlet", "spins_tried": ["singlet", "triplet", "quintet"], "starts_relaxed": {"by the learned potential": 42, "by DFT, until clearly higher": 4}, "in_PBE0-D3(BJ)": {"bonds_to_the_centre": [{"ligand": "CO", "count": 4, "distances_Å": {"Mo–C": 2.046}, "bond_order": 0.82, "relaxed_force_constant_N_per_m": 198, "ligand's_intrinsic_charge_e": -0.05}, {"ligand": "CO", "count": 1, "distances_Å": {"Mo–C": 1.924}, "bond_order": 1.24, "relaxed_force_constant_N_per_m": 331, "ligand's_intrinsic_charge_e": -0.04}], "angles_degrees": {"C–Mo–C": [88, 90, 177]}, "centre's_charge_e": {"intrinsic": 0.24, "Bader": 1.26}, "dipole_moment_D": 2.69, "highest_filled_level_eV": -7.0, "orbital_gap_eV": 3.77, "zero_point_energy_kJ_per_mol": 109.0, "entropy_at_298_K_J_per_mol_K": 441, "strongest_harmonic_infrared_bands_[cm⁻¹,km/mol]": [[390, 134], [609, 67], [637, 66], [2043, 948], [2081, 4539]], "atoms_Å": "Mo 0.000 0.000 0.000; C 1.717 0.763 -0.808; O 2.634 1.202 -1.319; C -0.893 0.400 -1.657; O -1.426 0.639 -2.645; C -1.771 -0.740 0.709; O -2.786 -1.134 1.038; C -0.516 1.865 0.662; O -0.837 2.914 0.965; C 0.463 -1.842 -0.761; O 0.684 -2.846 -1.246"}}, {"species": "PMe3", "name": "trimethylphosphine", "formula": "C3H9P", "smiles": "CP(C)C", "spin": "singlet"}], "run_times": ["search over shapes, conformers and spins, with the learned potential OrbMol-v2, 3 runs (11 to 24 atoms): 17 to 191 s each on 4 vCPUs (AMD EPYC, Intel Xeon).", "PBE0-D3(BJ) relaxations and vibrations, in the DFT code (24 atoms): 1,655 s on 16 vCPUs (AMD EPYC).", "single points in four functionals, with PBE0's charges and bond orders, in the DFT code (24 atoms): 212 s on 16 vCPUs (AMD EPYC).", "PBE0-D3(BJ) relaxations and vibrations, in the DFT code (11 atoms): 749 s on 8 vCPUs (AMD EPYC).", "single points in four functionals, with PBE0's charges and bond orders, in the DFT code (11 atoms): 157 s on 8 vCPUs (AMD EPYC).", "PBE0-D3(BJ) relaxations and vibrations, in the DFT code (13 atoms): 23 s on 4 vCPUs (AMD EPYC).", "single points in four functionals, with PBE0's charges and bond orders, in the DFT code (13 atoms): 56 s on 4 vCPUs (AMD EPYC).", "PBE0 single points without and with spin–orbit coupling, in the DFT code (24 atoms): 48 s on 8 vCPUs (AMD EPYC).", "CCSD(T) in a triple-zeta basis, and MP2 in a quadruple-zeta one, in the DFT code (24 atoms): 70 s on one H200.", "PBE0 single points without and with spin–orbit coupling, in the DFT code, 2 runs (11 to 13 atoms): 5 to 14 s each on 4 vCPUs (AMD EPYC).", "CCSD(T) in a triple-zeta basis, and MP2 in a quadruple-zeta one, in the DFT code, 2 runs (11 to 13 atoms): 18 to 331 s each on 16 vCPUs (AMD EPYC).", "PBE0-D3(BJ) single points of the two unrelaxed fragments, in the DFT code (11 atoms): 17 s on 8 vCPUs (AMD EPYC)."]}